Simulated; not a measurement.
{"formula": "ZnSnWO6", "space_group": "P-31c", "property": "band gap under pressure", "method": {"name": "r²SCAN, from cells of slightly less and more volume with the shape and atoms relaxed, at 0 K", "program": "dft", "known_error": "In our tests of r²SCAN on nine mostly stiff crystals without moments, the gap's dE/d ln V was on average 1.0 eV from the measured one and its dE/dP 7 meV per GPa, though a soft crystal's error per GPa can be many times that."}, "notes": ["The slopes leave out spin–orbit coupling, which can change them.", "The remaining notes are on the crystal's structure and ground state.", "The gap in r²SCAN is typically 20 to 30% too narrow, by our tests."], "caution": "Some of these results are doubtful; see the notes after them.", "values": {"gap_slope_with_pressure_meV_per_GPa": null, "gap_slope_with_log_volume_eV": null, "least_direct_gap_slope_with_log_volume_eV": null, "hydrostatic_bulk_modulus_GPa": 200}, "structure": {"cell": {"a": 5.073, "c": 9.018}, "sites": [["Zn", "2c", "1/3", "2/3", 0.25], ["Sn", "2b", 0, 0, 0], ["W", "2d", "2/3", "1/3", 0.25], ["O", "12i", 0.0272, 0.3499, 0.6298]], "relaxed_in": "r²SCAN", "starting_structure": "a calculated one from the Alexandria database"}, "ground_state": {"method": "r²SCAN", "program": "dft", "energy_above_hull_meV_per_atom": 110, "band_gap_eV": 2.84, "band_gap_with_spin_orbit_eV": 2.81, "magnetic_order": "none"}, "notes_on_the_results": {"notes": ["With 2% less and more volume (steps of 0.02 in ln V), and the shape and atoms relaxed, the pressure changes by +4.19 and −3.83 GPa, which is a bulk modulus of 200 GPa. Each 1% of volume changes a by 0.29% and c by 0.43%.", "The r²SCAN gap changes by +22 meV when squeezed and by −48 meV when stretched. Those make no single slope. The squeezed side alone gives a dE/d ln V of −1.12 eV and the stretched side −2.42, and neither counts as a result.", "The least direct gap changes by +52 meV when squeezed and by −61 meV when stretched. Those make no single slope. The squeezed side alone gives a dE/d ln V of −2.60 eV and the stretched side −3.03, and neither counts as a result."]}, "run_times": {"this_property": ["r²SCAN relaxation in a fixed cell, 5 runs (18 atoms, 256 k-points): from 8 s (1 step) to 14 s (4 steps) on 16 vCPUs (AMD EPYC), summing to 51 s.", "r²SCAN single point with band energies, 3 runs (18 atoms, 48 k-points, bands at 27 k-points): 11 to 12 s each on 4 vCPUs (AMD EPYC), summing to 35 s.", "Together these used 16 vCPU-minutes."]}}